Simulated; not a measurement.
{"formula": "TiVP", "space_group": "Pnma", "property": "relaxed structure and formation energy", "method": {"name": "r²SCAN", "program": "dft", "known_error": "On compounds other than oxides and halides in our tests, it missed measured formation enthalpies by 0.06 eV per atom and volumes by 1.6% on average. Its competing phases and elements may have used any of our builds. Put on one zero, their energies agreed within 0.13 meV per atom in nine of ten, but about one magnetic run in fifty ended in another state."}, "notes": ["A learned potential took the relaxation's first steps, and DFT finished it. No distortion of lower symmetry was looked for, except any that an order of spins or orbitals brings, so the crystal may be unstable against one.", "The hull is built from a list of measured and predicted phases of these elements, in the same method. Most of those were relaxed by a learned potential and then loosely by DFT, which in a few left the potential's cell as it was.", "In our tests the cohesive energies of 22 transition metals missed by 0.4 eV per atom on average, and a compound carries its elements' errors in proportion.", "The states at the Fermi level are averaged over about 0.1 eV.", "The formation energy is relative to ω-Ti (lower in r²SCAN than its usual form), bcc V and black P (measured enthalpies usually start from red P or else from white P, which lies higher).", "The relaxed crystal is itself among the listed phases, one from the Materials Project."], "structure": {"cell": {"a": 6.332, "b": 3.34, "c": 7.632}, "sites": [["Ti", "4c", 0.0439, 0.25, 0.1677], ["V", "4c", 0.1329, 0.25, 0.5591], ["P", "4c", 0.2534, 0.25, 0.8601]], "relaxed_in": "r²SCAN", "before_relaxation": {"source": "a calculated one from the Materials Project", "space_group": "Pnma", "cell": {"a": 6.332, "b": 3.348, "c": 7.633}, "sites": [["Ti", "4c", 0.0435, 0.25, 0.1675], ["V", "4c", 0.1333, 0.25, 0.559], ["P", "4c", 0.2538, 0.25, 0.8599]]}}, "values": {"formation_energy_eV_per_atom": -1.184, "energy_above_hull_meV_per_atom": 0, "cohesive_energy_eV_per_atom": 5.43, "band_gap_eV": 0.0, "states_at_fermi_level_per_eV_per_atom": 0.43, "unenhanced_sommerfeld_coefficient_mJ_per_K2_per_mol_of_atoms": 1.01, "density_g_per_cm3": 5.34, "volume_Å3_per_atom": 13.45, "magnetic_order": "none", "dimensions_of_bonding": 3, "is_polar": false, "nearest_neighbours_Å": {"V–P": 2.37, "Ti–P": 2.53}, "neighbours": {"Ti": "5 P (2 at 2.53, 2 at 2.57 and 1 at 2.70 Å), 6 V at 2.77 to 3.13 Å and 6 Ti (2 at 3.11, 2 at 3.34 and 2 at 3.41 Å)", "V": "4 P (2 at 2.37, 1 at 2.42 and 1 at 2.48 Å), 2 V at 2.54 Å and 6 Ti at 2.77 to 3.13 Å [VP₄ tetrahedron, angles 90 to 121°]", "P": "4 V (2 at 2.37, 1 at 2.42 and 1 at 2.48 Å) and 5 Ti (2 at 2.53, 2 at 2.57 and 1 at 2.70 Å)"}, "lowest_mixture_of_other_formulas": [{"formula": "Ti3P2", "space_group": "Pnma", "share_of_atoms": 0.556, "formation_energy_eV_per_atom": -1.274, "structure_is_by_analogy": true}, {"formula": "V3P", "space_group": "P4_2/n", "share_of_atoms": 0.444, "formation_energy_eV_per_atom": -0.735, "structure_is_from": "the Materials Project"}], "energy_above_that_mixture_meV_per_atom": -149}, "notes_on_the_results": {"notes": ["Through its 5 P, Ti shares edges with 6 Ti and 6 V, and corners with 8 Ti (Ti–P–Ti 138 to 139°) and 8 V. Through its 4 P, V shares edges with 6 Ti and 2 V, and corners with 8 Ti and 8 V (V–P–V 90 to 135°).", "Learned potentials relaxed some other structures of this formula and put them higher, and DFT didn't calculate them. The nearest is in space group P-62m, and is estimated to lie about 85 meV per atom higher.", "No lower state came from starting with parallel or opposed spins."]}, "run_times": {"relaxation_and_ground_state": ["The learned potential PET-OMat, first guess at the structure, which DFT may not use (12 atoms): 8 s on 4 vCPUs (Intel Xeon).", "r²SCAN single point, 13 runs: from 5 s (12 atoms, 192 k-points, light settings) to 2.0 min (12 atoms, 192 k-points, spin-polarised, light settings) on 4 vCPUs, summing to 6.9 min.", "r²SCAN relaxation (12 atoms, 240 k-points, 6 steps): 9 s on 16 vCPUs (AMD EPYC).", "r²SCAN relaxation (12 atoms, 540 k-points, 4 steps): 3 s on one H100 GPU.", "r²SCAN single point with band energies (12 atoms, 280 k-points, bands at 256 k-points): 18 s on 4 vCPUs (AMD EPYC 9R45).", "Together these used 32 vCPU-minutes and 3 s of an H100."]}}